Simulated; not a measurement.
{"formula": "LaCo4Ga8", "space_group": "I4/mmm", "property": "electric field gradients and quadrupole couplings", "method": {"name": "r²SCAN", "program": "dft", "known_error": "In our tests on 74 crystals, none a known magnet or with a U, 83 quadrupole couplings lay typically 10% from the measured ones, but small ones can be far off, and in four salts with nearly degenerate d orbitals Fe's Mössbauer splittings were mostly 1.6 to 3 times too large."}, "notes": ["The gradients are for atoms at rest. Vzz is the tensor's principal value of largest size. A coupling is the size of eQVzz/h, for the isotope's tabulated quadrupole moment Q (Stone, IAEA, INDC(NDS)-0833, 2021). A site's number counts its element's sites in the structure's order.", "The gradients are those of the magnetic state, whose order, uneven filling of the orbitals or slight distortion can give a site a gradient or an asymmetry that the structure's symmetry forbids. Where it makes a site's atoms differ, the largest is given. An NQR line leaves out the hyperfine field of that order, which would split it.", "The remaining notes are on the crystal's structure and ground state.", "r²SCAN puts the magnetic metals Cr, Fe and Co too low in energy beside many of their compounds, so one that has been made can seem unstable, most of all where that element is among its competing phases.", "r²SCAN can give a metal moments that are too large, or that the real one lacks, and can choose the wrong order."], "caution": "Some of these results are doubtful; see the notes after them.", "structure": {"cell": {"a": 8.767, "c": 5.057}, "sites": [["La", "2a", 0, 0, 0], ["Co", "8f", 0.25, 0.25, 0.25], ["Ga", "8i", 0.3465, 0, 0], ["Ga", "8j", 0.2694, 0.5, 0]], "relaxed_in": "r²SCAN", "starting_structure": "a calculated one from the Alexandria database"}, "values": {"sites": {"La": {"Vzz_1e21_V_per_m2": 8.21, "asymmetry": 0.0, "isotope": "139La", "quadrupole_coupling_size_MHz": 40.9, "highest_NQR_line_MHz": 8.77}, "Co": {"Vzz_1e21_V_per_m2": 1.45, "asymmetry": 0.41, "isotope": "59Co", "quadrupole_coupling_size_MHz": 14.8, "highest_NQR_line_MHz": 3.11}, "Ga1": {"Vzz_1e21_V_per_m2": 6.07, "asymmetry": 0.34, "Vzz_axis": "along c", "isotope": "69Ga", "quadrupole_coupling_size_MHz": 25.1, "highest_NQR_line_MHz": 12.8}, "Ga2": {"Vzz_1e21_V_per_m2": 8.09, "asymmetry": 0.35, "Vzz_axis": "at right angles to c", "isotope": "69Ga", "quadrupole_coupling_size_MHz": 33.4, "highest_NQR_line_MHz": 17.1}}}, "ground_state": {"method": "r²SCAN", "program": "dft", "energy_above_hull_meV_per_atom": 76, "magnetic_order": "ferromagnetic", "kind_of_order_is_decided_in_this_method": false}, "notes_on_the_results": {"notes": ["By Löwdin's projections, Ga1's p orbital along the axis of Vzz holds 0.64 electrons, and the two across it 0.80 each on average; Ga2's p orbital along the axis of Vzz holds 0.64 electrons, and the two across it 0.82 each on average. These counts move charge from anions to cations, so they compare only between sites with like neighbours, and to about 0.03 electron. In our tests an imbalance of under 0.2 electron followed the gradient poorly.", "At La and Co, a coarser mesh of k-points may change the gradient by up to a quarter, or by 0.04 × 10²¹ V/m² where it is small.", "The remaining notes are on the crystal's structure and ground state.", "The magnetic order is undecided, since the lowest states are too close to rank with confidence."]}, "run_times": {"this_property": ["r²SCAN single point with electric field gradients, 2 runs (13 atoms, spin-polarised): 54 s (500 k-points) and 2.4 min (1,215 k-points) on 16 vCPUs (Intel Xeon).", "r²SCAN single point (13 atoms, 500 k-points, spin-polarised): 24 s on 16 vCPUs (AMD EPYC).", "Together these used 60 vCPU-minutes."]}}